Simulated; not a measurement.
{"formula": "Y10In3Bi3", "space_group": "P-62m", "property": "orbital make-up of the electronic states", "method": {"name": "r²SCAN, with Löwdin's projections of the states", "program": "our DFT code", "known_error": "In our tests on 61 crystals, our DFT code and VASP agreed within 0.05 eV on a centre and 1 point on a share nine times in ten, but another choice of orbitals often changes a share by 10 to 60% of itself, and typically moves a centre by 0.1 eV, or by 0.3 for an early metal's d and 0.7 for a metal's p."}, "notes": ["Our DFT code projects the states on free atoms' orbitals, made orthogonal by Löwdin's method, and our own script averages over energy, so counts and shares are approximate.", "A shell's centre is the mean energy of the middle 80% of its filled states, over all its element's atoms, and its marks are the means around their 10% and 90% points. Its count includes its share of the bonds, so a formally empty shell has one too.", "Energies are from the Fermi level, and states are counted down to −17 eV. A shell may have gaps between its marks, so its centre is a mean and needn't be a level. Weight in a distant band can pull a mark far out, and the centre too.", "Densities of states are of both spins, and are converged to about 5%, except beside narrow peaks and in dips. Those at the Fermi level are averaged over about 0.1 eV, so beside a steep edge they take in its tail.", "The rest of the states lies in shells that aren't named, such as most elements' outer s, or in no orbital, as between the atoms. Most metals' empty p shells aren't projected on, so their neighbours' counts and shares take in part of that weight.", "The d shell of Y is wide enough to take in part of the neighbours' states, so its weight in the filled states and at the Fermi level can be too high.", "These states are calculated without spin–orbit coupling, which would split Bi 6p and In 5p."], "caution": "The crystal's structure or ground state is in some doubt; see the notes after the results.", "structure": {"cell": {"a": 9.032, "c": 6.636}, "sites": [["Y", "3f", 0.2385, 0, 0], ["Y", "3g", 0.762, 0, 0.5], ["Y", "4h", "1/3", "2/3", 0.2425], ["In", "3f", 0.6064, 0, 0], ["Bi", "3g", 0.3951, 0, 0.5]], "relaxed_in": "r²SCAN", "starting_structure": "a calculated one from the Alexandria database"}, "values": {"filled_shells": {"Y 4d": {"electrons_per_atom": 2.0, "centre_eV": -1.58, "lower_mark_eV": -5.2, "upper_mark_eV": -0.3}, "In 5s": {"electrons_per_atom": 1.2, "centre_eV": -5.57, "lower_mark_eV": -6.2, "upper_mark_eV": -3.2}, "In 5p": {"electrons_per_atom": 2.7, "centre_eV": -1.43, "lower_mark_eV": -3.6, "upper_mark_eV": -0.5}, "Bi 6s": {"electrons_per_atom": 1.6, "centre_eV": -11.47, "lower_mark_eV": -11.7, "upper_mark_eV": -10.3}, "Bi 6p": {"electrons_per_atom": 3.7, "centre_eV": -3.07, "lower_mark_eV": -4.3, "upper_mark_eV": -1.6}}, "states_at_the_fermi_level_per_eV_per_atom": 0.42, "mean_states_per_eV_per_atom_in_ranges_from_the_fermi_level": {"−1.5 to 0 eV": 0.82, "−0.3 to 0 eV": 0.57, "0 to 0.3 eV": 0.55, "0 to 1.5 eV": 0.84}, "shares_at_the_fermi_level_percent": {"Y 4d": 84, "In 5p": 7, "Bi 6p": 2, "the rest": 6}, "states_at_the_fermi_level_per_eV_per_atom_of_its_element": {"Y 4d": 0.56, "In 5s": 0.005, "In 5p": 0.15, "Bi 6s": 0.006, "Bi 6p": 0.05}}, "ground_state": {"method": "r²SCAN", "program": "our DFT code", "energy_above_hull_meV_per_atom": 0, "magnetic_order": "ferromagnetic", "kind_of_order_is_decided_in_this_method": false}, "notes_on_the_results": {"notes": ["Within 1.5 eV of the Fermi level the density of states, per eV and atom and averaged over about 0.1 eV, is highest (1.36) at −0.90 eV. It stays above half of that from −1.23 to −0.23 eV. Within 1.5 eV of the Fermi level it is lowest (0.42) at −0.05 eV.", "The remaining notes are on the crystal's structure and ground state.", "The magnetic order is undecided, since the lowest states are too close to rank with confidence. DFT often gives a metal weak moments that the real one lacks, so this one's may not be real."]}, "run_times": {"this_property": ["Our DFT code, r²SCAN single point with density of states (16 atoms, 150 k-points, 810-point k-mesh for the density of states, spin-polarised): 2.6 min on 16 vCPUs (AMD EPYC)."]}}